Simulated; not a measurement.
{"film": "amorphous In–Zn oxide (In:Zn = 5:1)", "defect": "one F in place of an O", "series": "F atoms in place of O in amorphous In–Zn oxide (In:Zn = 5:1), from site to site", "method": "Plane-wave PAW DFT in our DFT code, at the one k-point (¼, ¼, ¼) and at the film's own fixed lattice. r²SCAN found the structures, with the middle of a smooth cutoff at 330 eV in the searches and then at 540 eV. HSE06, DD-PBE0 and HISS are single points at those structures, at 510 eV. DD-PBE0 has 1/ε∞ = 0.244 of exact exchange, by the film's calculated ε∞, and HISS is a double range-separated hybrid. An even number of electrons was relaxed without spin, and then tested for a lower magnetic state in r²SCAN, but not in the hybrids. \"HSE06, relaxed\" is no single point, but has each structure converged again in HSE06. At each charge DFT relaxed starting structures about the site. Where a first round of those gave a form of the wanted sort, with an even number of electrons, a learned potential proposed more. The lowest form of that sort was taken, which needn't be the lowest in the cell. Where hops were searched, it then settled, step by step, into any lower minimum that it reaches with its charge kept, either over less than 0.2 eV or, if that minimum is no hop away, by a way no higher than its lowest hop. The film wasn't annealed about it. At +1 it's the ion F⁻ at the chosen O's site, or within 2.5 Å of it. At −1, r²SCAN searched for a form that traps two further electrons on metals, of which one lies within 4.2 Å of that site or of the ion. Where there is none, or the level (+1/−1) lies over the conduction edge, it's a shallow donor as far as this search shows, and any such trap is at most metastable. Its starts had the ion at or beside its site, so that form and level are for an ion that has had no time to diffuse away. Parting into a neutral vacancy and a distant ion is often lower, and is estimated apart, where both were calculated. That adds the vacancy's formation energy to that of the added ion that is its cell's lowest in r²SCAN, with no interaction or barrier. Charge 0 wasn't searched, since all three traps of one electron that we tested gave it to the band in a larger cell. A formation energy has the Fermi level at the same method's conduction edge, counts F from ½F₂ and O from ½O₂ at rest, and has Kumagai and Oba's correction for a charge's images. A level (q/q′) is the Fermi level at which those charges' lowest forms tie. Unless they say otherwise, levels are counted from the same method's conduction edge in the perfect cell, with its atoms at rest, so a positive one is in the band. The valence edge is that cell's highest filled level, and a level under it means that the holes would rather be in the band. Two charges' forms may lie at different places, and what is calculated from both then includes the energy of that move. The edges are from a 2×2×2 mesh through Γ. Electrons that spread over more than a quarter of the atoms are the band's, and give no value. Atoms' charges and spins, lengths and harmonic wavenumbers are r²SCAN's, the last with all but the defect's own atoms held. A free energy adds the ideal gases, those atoms' modes and an O₂'s spin states, less the chosen O's three modes for each O of the film that those atoms include or replace, and no other change in the film's vibrations or edges. To see whether the glass itself had relaxed, each of r²SCAN's forms was undone and relaxed, which can miss a gain. A form one hop away wasn't, and may include one. It's the end of a hop that was recorded, and others may end lower. In, Ga and Zn count as bonded to O, F or N within 2.65, 2.35 and 2.5 Å, and to Cl within 0.35 more. Two anions are bonded within 2.1 Å, or 2.3 with Cl. A metal's count of O leaves out an added O₂. Its bond to O is broken or made if it passes that length by 0.15 Å on both sides. Coordinates are in Å from the middle of the defect's anions, or from the O that has most of a lone hole, as are a form's distances to the chosen site and to other forms. The film's change leaves out any atom that is added or taken out, with its bonds.", "film's_making": "The film is modelled by 7 cubic, periodic and stoichiometric cells of 174 atoms, with no surface and no hydrogen of their own. A learned potential cooled each from a melt, at 30 K/ps from 1,900 to 700 K, at no pressure. Most compositions were cooled more slowly, but those like this one then tend to crystallise. 1 more of this film's cells was dropped for beginning to crystallise. r²SCAN relaxed the cells to zero pressure, though a cube keeps a shear stress of about 1 GPa, and aged them: it put a vacancy (neutral, and +2) or a proton at each O, or a hydride beside each metal atom, relaxed, undid that and relaxed again, and kept any form that was over 0.04 eV lower with no O–O or metal–metal bond. A wider search can still find lower ones. A sputtered or ALD film isn't made so, and its structure may differ.", "known_errors": "At 30 sites of ten such defects in three compositions, r²SCAN's search was repeated with up to twice the starts and other random shakes. Of their 55 forms, 51 kept their energy within 0.05 eV. The other four differed by 0.3 to 0.5 eV (20 to 35% of r²SCAN's mean gap), two each way, so a search can miss a lower form. The two that fell were among the five traps beside F or Cl, so the level (+1/−1) may well be too high, there by 0.15 eV. In cells four times as large, relaxed again in r²SCAN at the lower cutoff and with no new search, 55 formation energies moved by 0.13 eV, and 39 levels by 0.12 (root mean squares; both about 9% of that gap). Those of charged added O, of two holes and of two trapped electrons moved by up to 0.5. At the same structures, 16 r²SCAN levels differed in VASP by 0.04 eV, and 47 formation energies by 0.08 (root mean squares; 3 and 6% of that gap). From each method's conduction edge, 27 two-electron levels of added O, and of N, F or Cl in an O's place, lay on average 0.60 eV higher in r²SCAN than in the RPA with G₀W₀'s edge, and 0.42 higher in HSE06 (20 and 14% of G₀W₀'s gap). DD-PBE0's and HISS's differed from the RPA's by 2 and 4% of it (root mean squares).", "lab_check": "No energy or level of this defect in an amorphous film was compared with a measurement, so those and their trends with composition are unchecked. In crystals, the enthalpies of making ZnF₂ and GaF₃ from their metals' oxides and F₂, with O₂ given off, were compared with measured ones, at 298 K and with r²SCAN's harmonic modes. HSE06's were 2.5% off (0.05 eV for each F; a root mean square), within our bar of 0.2 eV, r²SCAN's and DD-PBE0's 3%, and HISS's 6%. In crystalline In₂O₃ and ZnO, r²SCAN's search found no form that traps further electrons. That agrees with measured films of In₂O₃ and (Mg,Zn)O, in which F is a shallow donor, though most of their F gives no carrier. HSE06's gap of amorphous InGaZnO₄ is 21% under measured ones, and DD-PBE0's and HISS's are 8 to 9% over.", "cell": {"atoms": "In60 Zn12 O102", "side_Å": 13.25, "film's_density_g/cm³": 6.63}, "site": "cell 4, site 123 (In4), an O that was chosen at random, apart from its cell's others", "that_O_in_the_perfect_film": {"its_metals_(and_how_many_O_each_has)": "In at 2.08 Å (5 O), In at 2.13 Å (5 O), In at 2.17 Å (6 O), In at 2.27 Å (5 O)", "Bader_charge_e": -1.29, "electron's_potential_energy_over_the_mean_at_O_eV": -0.26, "atoms_within_3.5_Å_of_it_xyz": "O 0.00 0.00 0.00; In 1.58 -0.58 1.23; In -0.64 1.94 0.60; In -0.91 -0.49 -1.90; In -1.61 -1.12 1.14; O -1.86 1.49 -1.11; O -1.33 0.74 2.29; O 0.39 -2.19 1.77; O -2.42 -1.43 -0.75; O 2.83 -0.99 -0.40; O 1.80 1.18 2.33; O 0.21 -2.24 -2.35; O 0.14 0.86 -3.22; O 0.52 3.24 -0.87"}, "cell's_gap_eV": {"r²SCAN": 0.75, "HSE06": 1.75, "DD-PBE0": 2.38, "HISS": 2.64, "HSE06, relaxed": 1.83}, "calculated_static_permittivity_in_the_correction": 15.4, "charges": [{"charge": "+1", "starting_structures": "34", "it_is": "a fluoride ion", "its_anions": [{"atom": "F", "its_metals_(and_how_many_O_each_has)": "In at 2.22 Å (5 O), In at 2.23 Å (4 O), In at 2.38 Å (4 O), In at 2.47 Å (5 O)", "Bader_charge_e": -0.81}], "from_the_chosen_site_Å": 0.3, "film's_change": {"furthest_move": "In by 1.25 Å", "move_over_0.5_Å": "1 In and 1 O", "bonds_broken": "3 In–O", "bonds_made": "4 In–O"}, "atoms_within_3.5_Å_xyz": "F 0.00 0.00 0.00; In -0.97 -0.24 -1.98; In 1.65 -0.25 1.47; In -2.00 -0.64 1.13; In -0.42 2.32 0.72; O -1.68 1.73 -0.96; O 1.33 1.72 1.77; O -1.34 1.06 2.24; O -2.48 -1.08 -0.80; O 0.65 -1.94 1.94; O 2.76 -0.72 -0.24; O 0.19 -1.95 -2.34; O 0.17 1.12 -3.18", "its_own_atoms'_wavenumbers_cm⁻¹": [405, 251, 192], "formation_energy_eV": {"r²SCAN": -1.67, "HSE06": -1.53, "DD-PBE0": -1.25, "HISS": -1.23, "HSE06, relaxed": -1.47}, "of_which_the_images'_correction_in_r²SCAN_eV": 0.09, "to_add_for_a_free_energy_eV": {"against": "1 bar of F₂ and 0.2 bar of O₂", "100 °C": -0.07}}, {"charge": "−1", "starting_structures": "27, of which 26 shared their charge with a band, or had no bond to hold it and 1 trapped their charge on other atoms", "no_form": "r²SCAN found none here, and the hybrids weren't tried."}], "levels_from_the_conduction_edge_eV": "None was found: in r²SCAN no form kept further electrons at the defect, though some trapped them further off, or with other bonds among the anions.", "formation_energy_of_this_site's_bare_vacancy,_before_any_settling_elsewhere,_by_charge_eV": {"+2": {"r²SCAN": 2.44, "HSE06": 2.54, "DD-PBE0": 3.11, "HISS": 3.68, "HSE06, relaxed": 2.62}, "0": {"r²SCAN": 3.52, "HSE06": 3.36, "DD-PBE0": 3.38, "HISS": 3.97, "HSE06, relaxed": 3.35}}, "energy_of_filling_it_from_½F₂,_with_electrons_at_the_conduction_edge_eV": {"from charge 0 to +1": {"r²SCAN": -5.18, "HSE06": -4.89, "DD-PBE0": -4.63, "HISS": -5.2, "HSE06, relaxed": -4.83}, "from charge +2 to +1": {"r²SCAN": -4.1, "HSE06": -4.07, "DD-PBE0": -4.36, "HISS": -4.91, "HSE06, relaxed": -4.1}}, "if_it_parts_into_that_vacancy_and_a_distant_ion": {"added_ions_compared_in_this_cell": 2, "formation_energy_of_the_lowest_at_−1_eV": {"r²SCAN": -3.04, "HSE06": -2.96, "DD-PBE0": -3.24, "HISS": -3.63, "HSE06, relaxed": -2.99}, "its_sum_with_the_neutral_vacancy's_eV": {"r²SCAN": 0.47, "HSE06": 0.4, "DD-PBE0": 0.13, "HISS": 0.34, "HSE06, relaxed": 0.36}, "level_(+1/−1)_with_that_sum,_from_the_conduction_edge_eV": {"r²SCAN": 1.07, "HSE06": 0.97, "DD-PBE0": 0.69, "HISS": 0.78, "HSE06, relaxed": 0.92}, "note": "The bare vacancy is shallow in r²SCAN, so the band may take its electrons."}, "notes": ["At charge +1, the film doesn't go back once the defect is undone, but in r²SCAN stays 0.10 eV over where it began."], "note_on_the_runs": "A run of rough relaxations has up to four, with the time of all and the steps of the longest.", "run_times": ["rough r²SCAN relaxations of a search, in our DFT code, 25 runs (174 atoms): 84 to 4,734 s each on 4 vCPUs (AMD EPYC, Intel Xeon).", "relaxations with a learned potential, and not DFT (174 atoms): 6 s on one shared H100.", "r²SCAN relaxation and single point, in our DFT code, 2 runs (174 atoms): 208 to 371 s each on 8 vCPUs (AMD EPYC, Intel Xeon).", "single points in HSE06, DD-PBE0, HISS, with the search for lower states, in our DFT code (174 atoms): 54 s on one H100.", "HSE06 relaxation and single point, in our DFT code (174 atoms): 28 s on one H100.", "r²SCAN force constants by finite differences, in our DFT code, 2 runs (174 atoms): 220 to 268 s each on 8 vCPUs (AMD EPYC).", "the molecule F₂ in each method, with its modes, in our DFT code (2 atoms): 262 s on 8 vCPUs (AMD EPYC 9755).", "the molecule O₂ in each method, in our DFT code (2 atoms): 76 s on one H200.", "rough r²SCAN relaxations of a search, in our DFT code (174 atoms): 12 s on one H200.", "r²SCAN relaxation and single point, in our DFT code (174 atoms): 16 s on one H200.", "single points in HSE06, DD-PBE0, HISS, with the search for lower states, in our DFT code (174 atoms): 54 s on one H200.", "HSE06 relaxation and single point, in our DFT code (174 atoms): 27 s on one H200.", "single points in r²SCAN, HSE06, DD-PBE0, HISS, with the search for lower states, in our DFT code (174 atoms): 130 s on one H200.", "single points in HSE06, with the search for lower states, in our DFT code (174 atoms): 44 s on one H200."]}